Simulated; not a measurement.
{"property": "energy of a planar fault", "host": "BN", "host_structure": "zinc-blende", "fault": "intrinsic stacking fault on (1 1 1)", "condition": "10×10²⁰ free holes per cm³", "series": ["The intrinsic stacking fault on (1 1 1) in zinc-blende BN, by free carriers"], "definition": "The energy is the excess over the perfect crystal, for each unit of the fault's area. The carriers have a uniform background of opposite charge in place of dopants, in the neutral crystal's lattice. The smearing weakens their binding, and a deep level can draw only on the carriers of this short cell.", "method": "r²SCAN, with plane waves and PAW, in a periodic cell of 46 atoms with no vacuum, and one fault in its 48 Å. The stacking defines the structure, so none was searched for. The atoms and the cell relaxed along the normal, keeping the threefold symmetry. The plane waves faded out smoothly about a cutoff of 510 eV, with Gaussian smearing of 0.1 eV, and energies are taken to zero width. It was relaxed on 20×20×1 k-points, and its energy is on 40×40×2. The DFT code's search for lower electronic states ran on each final structure, and included magnetic ones. HSE06, PBEsol and LDA repeated it as single points on r²SCAN's structures, at 480, 480 and 480 eV. The structures were scaled by 0.999 for PBEsol and 0.992 for LDA, which brings the pure host to that functional's own volume. HSE06 took the coarser mesh, and its energies add r²SCAN's change from that to the finer one. There is no spin–orbit coupling, and no vibration or temperature. Neighbours are listed out to 1.91 Å, or to 1.22 times the nearest one's distance if that is more.", "known_errors": "Against measured intrinsic, I2 and single Shockley faults in 20 semiconductors, the median error was 10% (6 mJ/m²) in r²SCAN, 11% in HSE06, 18% in PBEsol and 29% in LDA. r²SCAN missed by a factor of 1.7 to 4.6 in ZnO, where it was low, and in GaN, InN, BeO, ZnS and ZnSe, where it was high. Other stackings' energies weren't checked. Cells half as long again moved 14 faults' energies by 1.2 mJ/m² (0.5%) on average, and at most by 9 (2.5%). The effect of strain or of carriers hasn't been checked against measurements.", "fault_energy_mJ_per_m2": {"r2SCAN": 202, "HSE06": 203, "PBEsol": 172, "LDA": 186}, "agreement": "The methods agree on the sign. They span 31, or 16% of their mean size.", "at_the_fault_r2SCAN": {"energy_for_each_cell_of_the_plane_meV": 71.2, "area_of_that_cell_ang2": 5.64, "on_the_coarser_mesh_mJ_per_m2": 204, "expansion_along_the_normal_ang": 0.038, "layers_by_cubic_or_hexagonal_stacking": "ccccccccccchhcccccccccc", "nearest_inequivalent_atoms": [{"element": "N", "height_ang": -4.45, "stacking": "cubic", "neighbours_ang": "4 B at 1.563", "bader_charge_e": -2.25}, {"element": "B", "height_ang": -3.93, "stacking": "cubic", "neighbours_ang": "4 N at 1.563", "bader_charge_e": 2.26}, {"element": "N", "height_ang": -2.36, "stacking": "cubic", "neighbours_ang": "4 B at 1.564", "bader_charge_e": -2.26}, {"element": "B", "height_ang": -1.84, "stacking": "hexagonal", "neighbours_ang": "3 N at 1.564, 1 N at 1.575", "bader_charge_e": 2.26}, {"element": "N", "height_ang": -0.26, "stacking": "hexagonal", "neighbours_ang": "3 B at 1.566, 1 B at 1.575", "bader_charge_e": -2.25}, {"element": "B", "height_ang": 0.27, "stacking": "hexagonal", "neighbours_ang": "3 N at 1.566, 1 N at 1.573", "bader_charge_e": 2.26}, {"element": "N", "height_ang": 1.84, "stacking": "hexagonal", "neighbours_ang": "3 B at 1.565, 1 B at 1.573", "bader_charge_e": -2.25}, {"element": "B", "height_ang": 2.36, "stacking": "cubic", "neighbours_ang": "4 N at 1.564", "bader_charge_e": 2.27}, {"element": "N", "height_ang": 3.93, "stacking": "cubic", "neighbours_ang": "4 B at 1.562", "bader_charge_e": -2.25}, {"element": "B", "height_ang": 4.45, "stacking": "cubic", "neighbours_ang": "4 N at 1.563", "bader_charge_e": 2.26}]}, "perfect_crystal_r2SCAN": {"space_group": "F-43m (216)", "unstrained_cell_to_which_the_indices_refer": {"a_ang": 3.61, "b_ang": 3.61, "c_ang": 3.61, "alpha": 90.0, "beta": 90.0, "gamma": 90.0}, "bulk_modulus_at_fixed_shape_and_sites_GPa": 391, "unstrained_gap_eV": 5.0, "atoms": [{"element": "N", "neighbours_ang": "4 B at 1.563", "bader_charge_e": -2.25}, {"element": "B", "neighbours_ang": "4 N at 1.563", "bader_charge_e": 2.26}]}, "structure_r2SCAN": {"space_group": "P3m1 (156)", "cell_ang": [[2.552, 0.0, 0.0], [1.276, 2.21, 0.0], [0.0, 0.0, 47.971]], "atoms_ang": ["B 0.000 0.000 -0.018", "N 0.000 0.000 1.545", "B 2.552 1.474 2.066", "N 2.552 1.474 3.629", "B 1.276 0.737 4.150", "N 1.276 0.737 5.713", "B 0.000 0.000 6.234", "N 0.000 0.000 7.797", "B 2.552 1.474 8.318", "N 2.552 1.474 9.881", "B 1.276 0.737 10.402", "N 1.276 0.737 11.965", "B 0.000 0.000 12.486", "N 0.000 0.000 14.049", "B 2.552 1.474 14.570", "N 2.552 1.474 16.133", "B 1.276 0.737 16.654", "N 1.276 0.737 18.217", "B 0.000 0.000 18.738", "N 0.000 0.000 20.301", "B 2.552 1.474 20.822", "N 2.552 1.474 22.385", "B 1.276 0.737 22.910", "N 1.276 0.737 24.486", "B 2.552 1.474 25.015", "N 2.552 1.474 26.589", "B 1.276 0.737 27.114", "N 1.276 0.737 28.675", "B 0.000 0.000 29.197", "N 0.000 0.000 30.759", "B 2.552 1.474 31.281", "N 2.552 1.474 32.843", "B 1.276 0.737 33.364", "N 1.276 0.737 34.927", "B 0.000 0.000 35.448", "N 0.000 0.000 37.012", "B 2.552 1.474 37.532", "N 2.552 1.474 39.096", "B 1.276 0.737 39.616", "N 1.276 0.737 41.180", "B 0.000 0.000 41.700", "N 0.000 0.000 43.264", "B 2.552 1.474 43.784", "N 2.552 1.474 45.348", "B 1.276 0.737 45.869", "N 1.276 0.737 47.432"]}, "notes_on_the_results": {"doubts": ["In HSE06 the DFT code warned of excitonic_instability. That is a numerical caution on a cell with little or no gap, and not a finding."]}, "run_times": ["r²SCAN relaxation of the perfect crystal, in the DFT code (2 atoms): 6 s on 8 vCPUs (AMD EPYC).", "r²SCAN relaxation of a fault, with single points of it and of the perfect crystal, in the DFT code (46 atoms): 721 s on 16 vCPUs (Intel Xeon).", "HSE06 single points on r²SCAN's structures, in the DFT code (46 atoms): 969 s on 16 vCPUs (Intel Xeon).", "PBEsol search for the perfect crystal's volume, in the DFT code (2 atoms): 4 s on 8 vCPUs (AMD EPYC).", "PBEsol single points on r²SCAN's structures, in the DFT code (46 atoms): 529 s on 16 vCPUs (Intel Xeon).", "LDA search for the perfect crystal's volume, in the DFT code (2 atoms): 3 s on 8 vCPUs (AMD EPYC).", "LDA single points on r²SCAN's structures, in the DFT code (46 atoms): 380 s on 16 vCPUs (Intel Xeon)."]}